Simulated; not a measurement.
{"material": "amorphous SiO₂/largely crystalline HfO₂ with an oxide layer of 75% Ti and 25% Ge", "family": "dipole layers between amorphous silica and largely crystalline hafnia", "design": {"dopant": "Ti", "codopant": "Ge", "share": 25}, "added_cations_1e14_per_cm2": {"Ge": 1.81, "Ti": 5.44}, "method": "Learned potentials made this structure. NEP89 quenched the two films, and PET-MAD relaxed them, and then, with every mass set to 25 u, melted the middle of the stack at 5000 K, held it at 3200 K for 4.5 ps, cooled it to 1400 K in 9 ps and then to 100 K, and relaxed it. r²SCAN at 500 eV (PAW, Γ point, dipole correction) then relaxed it for up to 12 steps, towards 0.12 eV/Å. Atoms tagged 0 stayed where the potentials put them, and those tagged 2 moved as one body. The undoped stacks' and crystalline oxides' values were calculated beforehand in the DFT code, with the same PAW files. A threshold shift is the vacuum step of a blank, which is the same stack with a layer of HfO₂, less this stack's.", "check_against_measurements": "This method missed its check: for six elements, differences between mean shifts were 0.32 V off, where 0.25 was allowed and predicting no change gives 0.44. That supports a large change's direction, and not its size. The other quantities are unchecked. No measured shift was compared for Ge. Measured with Ti alone, in other stacks: about +0.25 V for 1 nm of its oxide (Maeng et al., Applied Physics Letters 96, 082905, 2010).", "limits": "There is no silicon channel, gate metal or fixed charge, and the layer was put at the interface by hand. The potentials have no explicit long-range electrostatics. PET-MAD's energies favour large dipoles more than r²SCAN's do, so it probably exaggerates differences between layers. The slab's free faces can set its gap. The melt's height is fixed by an assumed volume for each oxide, which the added thickness mostly repeats.", "note": "This is one small glass. Its step scatters from glass to glass by 0.6 to 1.2 V, depending on the layer, so only the mean of many is a prediction. A state's shares are as the DFT code divides it among the atoms, and another division would give other shares.", "zero_of_the_shifts": "The blank only adds HfO₂ to HfO₂, which should shift nothing, yet its vacuum step lies 0.26 ± 0.05 V from that of the stack with no layer, for an unknown cause. So the zero of these shifts is unsure by about that much, and those from the blank were mostly more negative than the measured ones. This layer's mean shift is negative from the blank and positive from the stack with no layer, so the calculation doesn't show which way it moves a threshold.", "threshold_shift_of_all_cells_V": {"mean": -0.078, "standard_error": 0.054, "cells": 124, "mean_from_the_stack_with_no_layer": 0.187}, "r2SCAN": {"vacuum_step_hafnia_less_silica_eV": -0.212, "slab_gap_eV": 2.476, "highest_filled_state_shares": {"O": 0.96, "Si": 0.0, "Hf": 0.04, "Ti": 0.0, "Ge": 0.0}, "lowest_empty_state_shares": {"O": 0.21, "Si": 0.0, "Hf": 0.02, "Ti": 0.75, "Ge": 0.02}, "threshold_shift_V": -0.933, "largest_force_left_eV_per_angstrom": 0.935, "dopants": {"Ge": {"effective_coordination_number": 2.74, "oxygen_bond_angstrom": 1.785, "share_of_its_oxygens_on_Si": 0.67, "share_of_its_oxygens_on_Hf": 0.5}, "Ti": {"effective_coordination_number": 4.81, "oxygen_bond_angstrom": 1.904, "share_of_its_oxygens_on_Si": 0.25, "share_of_its_oxygens_on_Hf": 0.75}}, "Si_O_Si_bridges": 40, "oxygens_on_one_Si": 16, "O_O_bonds": 1}, "structure_from_the_learned_potentials": {"cell_angstrom": [10.5, 10.5, 29.0], "elements": "O O O O O O O O O Si O O Si Si O Si Si Si O O O O O O O Si O O O O O Si O O O O O O O O O O Si Si Si O Si O O O Si O O O Si Si O O Si Si Si O Si O Si Si O O Si O Si Si O Hf O O Hf Hf Hf O O Hf Hf O O O O Hf O O O O Hf Hf Hf Hf Hf O O O O Hf Hf O O O Hf O Hf O O O Hf Hf O O Hf O O Hf O Hf O O O Hf Hf O O O O O O Hf O O O O O O O O O O Ti Ti O O Ti O Ti Ti Ge O O O Ge O O O O O O O O Ti O O", "tags": "011011101101010001010010001001110010000111001101111111010001000001001111211122121221111211221111112221122222122211212222221212211111221222121111111111111111111111111111", "positions_angstrom": [[2.528, 2.356, 7.785], [3.083, 9.186, 10.098], [8.476, 9.238, 10.672], [9.384, 2.866, 5.512], [2.969, 3.206, 12.945], [1.273, 2.464, 10.123], [7.576, 6.928, 9.705], [5.701, 1.542, 8.17], [3.746, 1.342, 9.818], [1.903, 8.09, 9.899], [9.777, 0.232, 5.781], [1.864, 6.837, 10.933], [1.121, 2.605, 8.559], [9.869, 9.586, 15.068], [4.651, 5.591, 5.242], [5.046, 5.304, 8.396], [5.757, 1.38, 6.557], [9.716, 9.753, 9.833], [10.267, 6.33, 7.597], [6.946, 0.15, 12.3], [6.161, 8.542, 7.899], [0.676, 4.146, 8.402], [5.051, 5.058, 17.849], [8.3, 8.687, 6.23], [2.06, 7.514, 8.382], [2.782, 2.344, 6.166], [1.222, 3.258, 19.37], [6.246, 7.569, 5.456], [6.214, 5.723, 7.364], [9.482, 6.548, 11.903], [0.476, 8.801, 10.081], [8.325, 6.005, 10.823], [2.756, 3.814, 5.478], [6.211, 10.37, 6.083], [5.917, 2.051, 10.884], [10.495, 1.789, 7.717], [9.468, 9.701, 8.236], [2.093, 6.323, 6.073], [4.251, 1.66, 5.944], [1.971, 6.926, 15.913], [9.978, 0.728, 10.422], [7.397, 8.079, 12.758], [6.706, 8.83, 6.402], [8.045, 3.649, 6.098], [3.281, 0.134, 10.83], [4.414, 0.056, 11.953], [3.29, 5.213, 6.061], [5.989, 8.786, 10.567], [0.225, 2.305, 12.511], [4.988, 6.616, 9.346], [4.327, 3.291, 13.843], [5.198, 3.882, 9.236], [3.4, 2.945, 18.295], [7.25, 5.082, 11.556], [1.117, 7.121, 7.111], [5.637, 1.091, 12.185], [1.428, 1.684, 5.517], [7.371, 4.934, 5.27], [9.78, 4.975, 8.363], [0.666, 1.455, 11.232], [6.162, 5.963, 5.759], [6.855, 2.518, 6.122], [9.676, 9.382, 6.665], [8.59, 4.231, 7.538], [10.389, 1.69, 6.085], [6.183, 7.745, 9.349], [3.717, 4.89, 7.591], [0.492, 8.458, 6.42], [2.495, 4.182, 18.84], [9.374, 5.139, 9.902], [5.09, 2.255, 9.504], [7.18, 9.193, 11.636], [3.534, 9.082, 23.758], [7.691, 1.732, 15.088], [6.334, 0.246, 15.025], [9.829, 6.11, 15.31], [1.785, 2.682, 23.328], [1.786, 7.931, 23.325], [1.892, 6.902, 19.606], [7.037, 6.641, 23.694], [1.459, 3.533, 16.616], [3.534, 5.267, 22.227], [5.285, 7.93, 23.326], [4.275, 1.186, 16.737], [7.676, 2.898, 13.415], [7.044, 5.337, 20.107], [6.99, 1.816, 16.995], [0.039, 0.017, 22.227], [6.749, 10.484, 20.083], [1.12, 4.634, 14.354], [0.033, 3.832, 23.751], [5.284, 9.397, 21.938], [10.292, 2.773, 17.594], [2.024, 1.328, 19.639], [5.242, 6.041, 19.477], [8.9, 7.326, 13.85], [7.468, 1.474, 18.907], [1.422, 1.113, 17.698], [0.036, 6.643, 23.694], [3.536, 1.392, 23.7], [1.786, 4.146, 21.936], [8.851, 5.255, 19.173], [5.037, 9.362, 19.232], [8.788, 9.401, 21.934], [1.787, 1.419, 21.746], [8.788, 6.672, 21.74], [8.785, 2.68, 23.321], [0.036, 9.084, 23.752], [7.323, 8.108, 17.238], [7.032, 3.83, 23.747], [5.282, 1.418, 21.74], [7.036, 1.391, 23.691], [5.378, 3.144, 17.253], [10.405, 9.804, 18.227], [5.285, 6.669, 21.742], [8.614, 8.579, 15.554], [5.284, 2.68, 23.321], [8.785, 4.149, 21.933], [8.791, 1.421, 21.738], [0.035, 5.266, 22.226], [1.788, 6.668, 21.743], [7.036, 0.014, 22.225], [0.075, 5.785, 20.069], [3.535, 3.833, 23.754], [3.558, 0.132, 20.056], [7.034, 5.266, 22.226], [3.535, 0.015, 22.232], [0.555, 9.51, 16.213], [6.205, 7.697, 18.942], [8.915, 8.631, 18.378], [3.313, 5.033, 20.055], [3.784, 7.612, 19.755], [1.788, 9.395, 21.934], [8.787, 7.933, 23.322], [0.428, 0.164, 20.017], [3.535, 6.641, 23.698], [0.036, 1.391, 23.698], [5.283, 4.147, 21.932], [6.282, 9.91, 17.672], [7.036, 9.082, 23.751], [8.804, 3.26, 19.015], [1.869, 0.434, 11.559], [3.831, 9.11, 17.572], [6.784, 3.947, 15.885], [1.386, 2.937, 13.798], [8.368, 4.866, 16.012], [10.29, 8.773, 13.733], [9.215, 3.118, 15.891], [2.403, 8.645, 16.413], [6.016, 2.733, 19.089], [0.951, 5.428, 16.057], [5.128, 9.792, 15.995], [6.945, 4.442, 13.176], [7.834, 6.047, 17.449], [5.21, 1.97, 13.465], [1.852, 1.549, 14.869], [0.782, 5.602, 11.635], [1.367, 8.373, 18.445], [10.002, 4.887, 17.446], [9.291, 0.981, 17.907], [5.885, 8.158, 15.857], [3.375, 9.378, 15.165], [3.975, 3.331, 15.428], [5.214, 4.555, 13.344], [7.744, 5.607, 14.233], [2.703, 1.998, 16.413], [2.023, 5.539, 18.068], [9.294, 0.563, 14.884]]}, "structure_after_r2SCAN": {"cell_angstrom": [10.5, 10.5, 29.0], "elements": "O O O O O O O O O Si O O Si Si O Si Si Si O O O O O O O Si O O O O O Si O O O O O O O O O O Si Si Si O Si O O O Si O O O Si Si O O Si Si Si O Si O Si Si O O Si O Si Si O Hf O O Hf Hf Hf O O Hf Hf O O O O Hf O O O O Hf Hf Hf Hf Hf O O O O Hf Hf O O O Hf O Hf O O O Hf Hf O O Hf O O Hf O Hf O O O Hf Hf O O O O O O Hf O O O O O O O O O O Ti Ti O O Ti O Ti Ti Ge O O O Ge O O O O O O O O Ti O O", "tags": "011011101101010001010010001001110010000111001101111111010001000001001111211122121221111211221111112221122222122211212222221212211111221222121111111111111111111111111111", "positions_angstrom": [[2.528, 2.356, 7.785], [3.097, 9.245, 10.056], [8.507, 9.266, 10.7], [9.384, 2.866, 5.512], [3.113, 3.093, 12.879], [1.294, 2.472, 10.123], [7.631, 6.984, 9.658], [5.701, 1.542, 8.17], [3.763, 1.4, 9.852], [1.932, 8.128, 9.882], [9.777, 0.232, 5.781], [1.941, 6.891, 10.937], [1.121, 2.605, 8.559], [9.997, 9.512, 14.962], [4.651, 5.591, 5.242], [5.046, 5.304, 8.396], [5.757, 1.38, 6.557], [9.735, 9.766, 9.828], [10.267, 6.33, 7.597], [6.966, 0.11, 12.398], [6.161, 8.542, 7.899], [0.676, 4.146, 8.402], [5.066, 4.986, 17.894], [8.3, 8.687, 6.23], [2.06, 7.514, 8.382], [2.782, 2.344, 6.166], [1.245, 3.219, 19.311], [6.246, 7.569, 5.456], [6.214, 5.723, 7.364], [9.518, 6.564, 11.864], [0.497, 8.817, 10.075], [8.363, 6.055, 10.778], [2.756, 3.814, 5.478], [6.211, 10.37, 6.083], [6.002, 2.009, 10.853], [10.495, 1.789, 7.717], [9.468, 9.701, 8.236], [2.093, 6.323, 6.073], [4.251, 1.66, 5.944], [2.052, 6.882, 15.854], [9.995, 0.74, 10.433], [7.434, 8.053, 12.761], [6.706, 8.83, 6.402], [8.045, 3.649, 6.098], [3.29, 0.172, 10.823], [4.428, 0.081, 11.952], [3.29, 5.213, 6.061], [6.025, 8.798, 10.574], [0.27, 2.34, 12.515], [5.019, 6.614, 9.362], [4.429, 3.226, 13.819], [5.221, 3.892, 9.251], [3.44, 2.919, 18.239], [7.218, 5.218, 11.518], [1.117, 7.121, 7.111], [5.684, 1.073, 12.15], [1.428, 1.684, 5.517], [7.371, 4.934, 5.27], [9.78, 4.975, 8.363], [0.685, 1.473, 11.231], [6.162, 5.963, 5.759], [6.855, 2.518, 6.122], [9.676, 9.382, 6.665], [8.59, 4.231, 7.538], [10.389, 1.69, 6.085], [6.202, 7.755, 9.342], [3.717, 4.89, 7.591], [0.492, 8.458, 6.42], [2.511, 4.146, 18.777], [9.365, 5.122, 9.897], [5.118, 2.269, 9.499], [7.213, 9.171, 11.649], [3.519, 8.985, 23.746], [8.077, 1.815, 14.782], [6.631, 0.383, 15.405], [9.933, 6.054, 15.236], [1.77, 2.584, 23.316], [1.77, 7.834, 23.313], [1.862, 6.824, 19.614], [7.022, 6.544, 23.682], [1.506, 3.481, 16.601], [3.519, 5.17, 22.215], [5.27, 7.833, 23.314], [4.266, 1.118, 16.661], [7.825, 3.032, 13.237], [7.022, 5.26, 20.058], [6.85, 1.522, 16.399], [0.023, -0.08, 22.215], [6.737, 10.305, 20.09], [1.29, 4.596, 14.33], [0.018, 3.735, 23.739], [5.269, 9.3, 21.926], [10.304, 2.736, 17.602], [2.016, 1.307, 19.688], [5.232, 6.022, 19.518], [8.959, 7.281, 13.807], [7.408, 0.926, 18.606], [1.433, 1.051, 17.704], [0.021, 6.546, 23.682], [3.521, 1.295, 23.688], [1.77, 4.049, 21.924], [8.851, 5.159, 19.186], [5.02, 9.275, 19.361], [8.772, 9.304, 21.922], [1.772, 1.322, 21.734], [8.773, 6.575, 21.728], [8.77, 2.582, 23.309], [0.021, 8.987, 23.74], [7.346, 8.091, 17.194], [7.017, 3.733, 23.735], [5.267, 1.321, 21.728], [7.021, 1.294, 23.679], [5.351, 3.194, 17.142], [10.461, 9.809, 18.162], [5.27, 6.572, 21.73], [8.713, 8.574, 15.498], [5.268, 2.583, 23.309], [8.769, 4.052, 21.921], [8.776, 1.324, 21.726], [0.019, 5.169, 22.214], [1.772, 6.571, 21.73], [7.02, -0.083, 22.213], [0.086, 5.715, 20.013], [3.52, 3.736, 23.741], [3.525, 0.063, 20.006], [7.019, 5.169, 22.214], [3.52, -0.082, 22.219], [0.622, 9.49, 16.158], [6.166, 7.632, 18.819], [8.756, 8.94, 18.365], [3.28, 4.998, 20.013], [3.758, 7.584, 19.776], [1.773, 9.298, 21.922], [8.771, 7.836, 23.31], [0.407, 0.127, 19.951], [3.52, 6.544, 23.686], [0.02, 1.294, 23.685], [5.268, 4.05, 21.919], [6.21, 9.949, 17.744], [7.02, 8.985, 23.739], [8.87, 3.219, 18.931], [1.885, 0.454, 11.578], [3.865, 9.013, 17.551], [6.922, 3.969, 16.043], [1.518, 2.909, 13.75], [8.483, 4.906, 16.024], [10.446, 8.633, 13.688], [9.312, 3.066, 15.777], [2.376, 8.544, 16.43], [6.201, 2.378, 18.7], [1.026, 5.353, 16.039], [4.95, 9.776, 16.102], [6.994, 4.542, 13.107], [7.97, 6.132, 17.427], [5.402, 1.939, 13.489], [1.883, 1.512, 14.849], [0.889, 5.64, 11.613], [1.324, 8.281, 18.366], [10.027, 4.841, 17.37], [9.277, 0.943, 17.648], [5.945, 8.31, 15.775], [3.367, 9.357, 15.179], [4.034, 3.283, 15.385], [5.282, 4.532, 13.379], [7.759, 5.621, 14.267], [2.673, 1.911, 16.423], [2.034, 5.508, 18.009], [9.49, 0.48, 14.563]]}, "run_times": ["melt and quench of 2 cells with the learned potential PET-MAD, 64 runs (168 atoms): 2,078 to 5,121 s each on 4 vCPUs (AMD EPYC, Intel Xeon).", "r²SCAN relaxation, 128 runs (168 atoms): 101 to 669 s each on 16 vCPUs (AMD EPYC, Intel Xeon).", "HSE06 single point, 4 runs (168 atoms): 376 to 597 s each on 16 vCPUs (AMD EPYC)."]}